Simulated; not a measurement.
{"formula": "NaAuS4O14", "space_group": "P2_1/c", "property": "band gap", "method": {"name": "HSE06, without phonons or spin–orbit coupling, but for the values that name the coupling", "program": "dft", "known_error": "In our one test on a compound with trivalent Cu, Ag or Au, the mixed-valent AgO, HSE06's gap was a few tenths of an eV narrower than the measured one, though it often overstates other metals' gaps between d levels."}, "notes": ["If this gap lies between the filled and the empty d levels of Au, excitations within that shell can absorb light far below it.", "The change that spin–orbit coupling makes to the gap is from HSE06 made self-consistent with it.", "Coordinates of k are in the reciprocal axes of the conventional cell."], "values": {"band_gap_eV": 3.67, "gap_type": "direct", "valence_top_at": "zone-boundary point k = (0.5, 0, 0)", "conduction_bottom_at": "zone-boundary point k = (0.5, 0, 0)", "least_direct_gap_eV": 3.67, "band_gap_with_spin_orbit_eV": 3.72, "least_direct_gap_with_spin_orbit_eV": 3.72}, "structure": {"cell": {"a": 5.423, "b": 12.017, "c": 9.883, "beta": 113.67}, "sites": [["Na", "2a", 0, 0, 0], ["Au", "2d", 0.5, 0, 0.5], ["S", "4e", 0.2857, 0.0357, 0.7403], ["S", "4e", 0.351, 0.2259, 0.5821], ["O", "4e", 0.0714, 0.0015, 0.7795], ["O", "4e", 0.1853, 0.1559, 0.6635], ["O", "4e", 0.1813, 0.1805, 0.0233], ["O", "4e", 0.2765, 0.538, 0.1128], ["O", "4e", 0.3229, 0.1497, 0.4529], ["O", "4e", 0.3784, 0.7387, 0.8148], ["O", "4e", 0.4493, 0.5481, 0.6482]], "relaxed_in": "r²SCAN", "starting_structure": "a measured one from the Crystallography Open Database"}, "ground_state": {"method": "r²SCAN", "program": "dft", "energy_above_hull_meV_per_atom": 0, "band_gap_eV": 2.4, "band_gap_with_spin_orbit_eV": 2.42, "magnetic_order": "none"}, "notes_on_the_results": {"notes": ["In hindsight, the test on AgO probably shows no error of HSE06's."]}, "run_times": {"this_property": ["HSE06 single point with band energies (40 atoms, 20 k-points, bands at 6 k-points): 41 s on 32 vCPUs (AMD EPYC).", "HSE06 single point with band energies (40 atoms, 6 k-points, bands at 1 k-point): 18 s on 16 vCPUs (AMD EPYC).", "HSE06+SOC single point with band energies (40 atoms, 6 k-points, bands at 1 k-point): 78 s on 32 vCPUs (AMD EPYC).", "Together these used 68 vCPU-minutes."]}}